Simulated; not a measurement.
{"formula": "CuFeO(PO4)", "space_group": "Pnma", "property": "surface energy and band edges", "of": {"face": "(0 0 1)", "termination": "2 O, with Fe at 0.34 Å beneath it as cut"}, "method": {"name": "r²SCAN+U (U = 2.5 eV on Fe) on a slab, with HSE06 for the band edges that are marked so", "program": "dft", "known_error": "Magnets with a gap are untested, and on ten faces of other crystals ionisation energies were on average 0.8 eV too low in r²SCAN and 0.4 eV off in HSE06, and up to 1.7 and 1.1 too low. No slab in those tests had a U."}, "notes": ["The slab was started in the crystal's magnetic order, and no other was tried at the face.", "The band edges are the crystal's own, and leave out the face's states in the gap.", "The moments are sizes, for each element's outermost atoms, however deep those lie. Each is within a sphere whose radius is about 0.4 of its atom's shortest bond, so a change in that bond at the face changes the value by that alone.", "The cut isn't flat, but goes round some atoms.", "The cut breaks 8.2 Cu–O (1.98 to 1.99 Å) and 8.2 Fe–O (2.07 to 2.28 Å) bonds per nm², for the two new faces together.", "With a U, the d or f electrons at a face may have several states, and no other was sought.", "The slab is bare and stoichiometric. A learned potential (PET-OMat) chose its cut and starting positions, from which r²SCAN+U relaxed it, with its middle held. A reconstruction may have been missed.", "The remaining notes are on the crystal's structure and ground state.", "r²SCAN+U can choose the wrong magnetic order, or give one to a crystal that really has none."], "caution": "The crystal's structure or ground state is in some doubt; see the notes after the results.", "values": {"surface_energy_J_per_m2": 0.7, "ionisation_energy_eV": 6.37, "electron_affinity_eV": 4.91, "ionisation_energy_hse06_eV": 7.59, "electron_affinity_hse06_eV": 3.96, "gap_at_face_eV": 1.0, "empty_surface_states_below_conduction_bottom_eV": 0.46, "tensile_surface_stress_averaged_over_directions_N_per_m": 2.5, "outer_atoms_move_out_from_slab_middle_A": {"O": 0.04}, "moment_within_spheres_of_topmost_atoms_μB": {"Fe": 3.72, "Cu": 0.64}, "their_moment_within_spheres_in_the_crystal_μB": {"Fe": 3.91, "Cu": 0.67}}, "structure": {"cell": {"a": 7.584, "b": 6.407, "c": 7.144}, "sites": [["Cu", "4a", 0, 0, 0], ["Fe", "4c", 0.1757, 0.25, 0.287], ["P", "4c", 0.3921, 0.25, 0.8691], ["O", "4c", 0.0687, 0.25, 0.5313], ["O", "4c", 0.2364, 0.25, 0.0042], ["O", "4c", 0.4152, 0.25, 0.3699], ["O", "8d", 0.1236, 0.5564, 0.2399]], "relaxed_in": "r²SCAN+U (U = 2.5 eV on Fe)", "starting_structure": "a measured one from the Crystallography Open Database", "slab": {"atoms": 192, "thickness_A": 21.4, "surface_cell": {"a": 7.58, "b": 12.81, "gamma": 89.9}}}, "ground_state": {"method": "r²SCAN+U", "program": "dft", "energy_above_hull_meV_per_atom": 0, "magnetic_order": "antiferromagnetic"}, "notes_on_the_results": {"notes": ["The remaining notes are on the crystal's structure and ground state.", "In its magnetic order, a distortion shifts atoms by up to 0.02 Å, which is averaged out in the structure that is given.", "The crystal has moments on Cu, which has no U, and in our tests on such compounds the gap in r²SCAN+U was typically a third of HSE06's."]}, "run_times": {"this_property": ["The learned potential PET-OMat, first guess at the structure, which DFT may not use (64 atoms): 13 s on 4 vCPUs (Intel Xeon).", "The learned potential PET-OMat, screening and relaxations of candidate slabs, 7 runs: from 9 s (at most 96 atoms) to 20 min (at most 200 atoms, 8 faces) on 16 vCPUs, summing to 43 min.", "r²SCAN+U relaxation in a fixed cell, 6 runs (spin-polarised, cell with vacuum): from 1.9 min (64 atoms, 9 k-points, 8 steps) to 15 min (192 atoms, 8 k-points, 7 steps) on 16 vCPUs, summing to 43 min.", "r²SCAN+U single point, 15 runs (spin-polarised): from 26 s (64 atoms, 18 k-points) to 17 min (192 atoms, 12 k-points, cell with vacuum) on 16 vCPUs, summing to 49 min.", "r²SCAN+U single point, 2 runs (spin-polarised): 10 min (64 atoms, 390 k-points) and 13 min (192 atoms, 30 k-points, cell with vacuum) on 32 vCPUs.", "r²SCAN+U single point with band energies, 4 runs (spin-polarised): from 23 s (64 atoms, 12 k-points, bands at 1 k-point) to 24 min (192 atoms, 12 k-points, bands at 17 k-points, cell with vacuum) on 16 vCPUs, summing to 48 min.", "HSE06 single point with band energies (64 atoms, 8 k-points, bands at 2 k-points, spin-polarised): 93 s on 32 vCPUs (AMD EPYC).", "HSE06 single point (128 atoms, 2 k-points, spin-polarised, cell with vacuum): 5.6 min on 16 vCPUs (AMD EPYC).", "HSE06 single point (128 atoms, 6 k-points, spin-polarised, cell with vacuum): 49 min on 32 vCPUs (AMD EPYC).", "HSE06 single point (64 atoms, 4 k-points, spin-polarised, cell with vacuum): 38 min on 16 vCPUs (AMD EPYC).", "Together these used 100 vCPU-hours.", "These runs were for 5 cuts of its faces together."]}}